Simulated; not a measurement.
{"material": "Cd(0001) on VSi₂(11−21) (C40 structure)", "family": "metal films on silicides and a germanide", "design": {"metal": "Cd(0001)", "substrate": "VSi2(11-21)"}, "interface": "Cd(0001) on VSi₂(11−21) (C40 structure)", "metal_structure": "hcp", "model": "A clean film on a clean face, at 0 K. It is strained to a common cell with at least six of its atoms to a layer, and never to a smaller one or a multiple of that, even where the two lattices match, so it usually meets the face at many different sites. The work of adhesion is the work to part them, or twice the metal's surface energy if that is less. The contact angle follows from it by the Young–Dupré equation.", "method": "r²SCAN+rVV10 with PAW at 450 eV, in the DFT code. The learned potential PET-MAD searched for the face's reconstruction and the film's placing, and DFT relaxed the lowest that it found, with the ceramic's lower half held and the film's outer layers rigid. There is no dipole correction. Each material's crystal and surface energy, and an insulator's band edges, were calculated once beforehand, and aren't among this design's timed runs.", "check_against_measurements": {"summary": "No measurement of wetting was found for these crystals, so the values are unchecked. On insulating oxides and halides, the same method's changes were 0.73 J/m² off, against 0.84 for predicting none.", "properties": {}}, "work_of_adhesion_J_per_m2": 0.92, "work_to_part_J_per_m2": 1.32, "work_to_part_before_sides_relax_J_per_m2": 1.43, "work_to_part_by_PET_MAD_J_per_m2": 1.11, "given_back_as_sides_relax_J_per_m2": {"film": 0.05, "ceramic": 0.07}, "contact_angle_degrees": 0, "metal_surface_energy_J_per_m2": 0.46, "ceramic_surface_energy_mean_of_both_faces_J_per_m2": 2.32, "first_layer_above_highest_ceramic_atom_angstrom": 2.38, "first_layer_to_nearest_ceramic_atom": {"Cd–Si": {"least_angstrom": 2.75, "mean_angstrom": 2.87, "film_atoms": 7, "film_atoms_near_the_least": 7, "near_means_within_angstrom": 0.35}, "Cd–V": {"least_angstrom": 2.95, "mean_angstrom": 3.2, "film_atoms": 7, "film_atoms_near_the_least": 4, "near_means_within_angstrom": 0.35}}, "in_the_top_angstrom_of_a_cell_of_the_bare_face": "6 Si and 3 V", "area_angstrom2": 52.6, "film_principal_strains": [-0.0029, -0.0132], "angle_as_laid_between_film_shortest_in_plane_bond_and_face_shortest_repeat_degrees": 18.9, "k_mesh": [4, 4, 1], "crystals": ["VSi₂ is indexed in P6422, with a = 4.522 Å, c = 6.320 Å, as DFT relaxed it. It started from the Crystallography Open Database's entry 1532198, which PET-MAD relaxed first."], "structure_relaxed_by_PET_MAD": {"cell_angstrom": [[-7.771, 0.0, 0.0], [-3.825, -6.765, 0.0], [0.0, 0.0, 28.982]], "elements": ["Si", "V", "Si", "Si", "Si", "V", "Si", "V", "Si", "Si", "V", "Si", "V", "Si", "Si", "Si", "V", "Si", "Si", "V", "Si", "V", "Si", "Si", "Si", "V", "Si", "Si", "V", "Si", "Si", "Si", "V", "Si", "V", "Si", "Cd", "Cd", "Cd", "Cd", "Cd", "Cd", "Cd", "Cd", "Cd", "Cd", "Cd", "Cd", "Cd", "Cd", "Cd", "Cd", "Cd", "Cd", "Cd", "Cd", "Cd", "Cd", "Cd", "Cd", "Cd", "Cd", "Cd", "Cd"], "positions_angstrom": [[-5.158, -2.202, 5.5], [-3.804, -4.466, 5.677], [-10.249, -6.677, 5.608], [-9.19, -3.807, 5.838], [-7.806, -6.336, 5.809], [-2.78, -1.728, 5.96], [-6.161, -4.355, 6.171], [-7.49, -2.092, 6.332], [-4.861, -6.68, 6.147], [-10.246, -5.252, 7.633], [-5.14, -0.741, 7.686], [-3.84, -2.975, 7.723], [-7.857, -4.631, 7.926], [-2.732, -0.155, 7.974], [-1.468, -2.354, 8.036], [-7.526, -0.596, 8.348], [-4.88, -5.114, 8.372], [-6.181, -2.867, 8.396], [-3.811, -1.471, 9.784], [-2.491, -3.738, 9.8], [-8.95, -5.949, 9.819], [-1.447, -0.87, 10.195], [-7.872, -3.154, 10.146], [-6.591, -5.347, 10.122], [-4.872, -3.601, 10.461], [-6.19, -1.351, 10.514], [-3.551, -5.875, 10.52], [-8.918, -4.49, 11.921], [-7.641, -6.712, 11.928], [-2.517, -2.233, 11.957], [-5.297, -6.041, 12.253], [-7.862, -1.71, 12.288], [-6.547, -3.839, 12.227], [-10.088, -6.553, 12.564], [-3.556, -4.355, 12.577], [-4.851, -2.098, 12.612], [-2.099, -0.341, 14.696], [-4.829, -0.971, 15.205], [-5.28, -3.958, 14.955], [-7.548, -2.164, 14.942], [-7.985, -5.019, 14.541], [-10.261, -3.182, 15.098], [-7.167, 0.772, 15.132], [-6.372, -5.37, 17.549], [-5.318, 0.49, 17.849], [-5.864, -2.464, 17.789], [-8.102, -0.522, 17.872], [-8.606, -3.422, 17.767], [-3.09, -1.48, 17.799], [-11.398, -4.38, 17.976], [-1.983, -0.234, 20.697], [-4.749, -1.2, 20.697], [-5.278, -4.099, 20.697], [-7.516, -2.166, 20.697], [-8.045, -5.066, 20.697], [-10.283, -3.133, 20.697], [-6.987, 0.733, 20.697], [-6.377, -5.388, 23.482], [-5.319, 0.411, 23.482], [-5.848, -2.489, 23.482], [-8.086, -0.556, 23.482], [-8.615, -3.455, 23.482], [-3.081, -1.522, 23.482], [-11.382, -4.422, 23.482]]}, "structure_relaxed_by_DFT": {"cell_angstrom": [[-7.771, 0.0, 0.0], [-3.825, -6.765, 0.0], [0.0, 0.0, 28.982]], "elements": ["Si", "V", "Si", "Si", "Si", "V", "Si", "V", "Si", "Si", "V", "Si", "V", "Si", "Si", "Si", "V", "Si", "Si", "V", "Si", "V", "Si", "Si", "Si", "V", "Si", "Si", "V", "Si", "Si", "Si", "V", "Si", "V", "Si", "Cd", "Cd", "Cd", "Cd", "Cd", "Cd", "Cd", "Cd", "Cd", "Cd", "Cd", "Cd", "Cd", "Cd", "Cd", "Cd", "Cd", "Cd", "Cd", "Cd", "Cd", "Cd", "Cd", "Cd", "Cd", "Cd", "Cd", "Cd"], "positions_angstrom": [[-5.158, -2.202, 5.5], [-3.804, -4.466, 5.677], [-10.249, -6.677, 5.608], [-9.19, -3.807, 5.838], [-7.806, -6.336, 5.809], [-2.78, -1.728, 5.96], [-6.161, -4.355, 6.171], [-7.49, -2.092, 6.332], [-4.861, -6.68, 6.147], [-10.246, -5.252, 7.633], [-5.14, -0.741, 7.686], [-3.84, -2.975, 7.723], [-7.857, -4.631, 7.926], [-2.732, -0.155, 7.974], [-1.468, -2.354, 8.036], [-7.526, -0.596, 8.348], [-4.88, -5.114, 8.372], [-6.181, -2.867, 8.396], [-3.806, -1.485, 9.802], [-2.499, -3.74, 9.818], [-8.948, -5.952, 9.826], [-1.448, -0.897, 10.23], [-7.871, -3.16, 10.175], [-6.594, -5.355, 10.157], [-4.879, -3.599, 10.44], [-6.176, -1.352, 10.51], [-3.562, -5.879, 10.515], [-8.919, -4.507, 11.968], [-7.666, -6.747, 11.926], [-2.506, -2.254, 11.996], [-5.311, -6.09, 12.279], [-7.83, -1.751, 12.299], [-6.51, -3.86, 12.24], [-10.094, -6.533, 12.534], [-3.569, -4.353, 12.539], [-4.839, -2.128, 12.576], [-2.016, -0.178, 14.899], [-4.772, -0.946, 15.084], [-5.23, -3.92, 14.985], [-7.509, -2.07, 15.012], [-7.941, -4.936, 14.632], [-10.224, -3.064, 14.946], [-7.041, 0.873, 15.167], [-6.378, -5.318, 17.637], [-5.314, 0.524, 17.777], [-5.866, -2.424, 17.691], [-8.098, -0.483, 17.813], [-8.635, -3.378, 17.686], [-3.098, -1.455, 17.731], [-11.399, -4.339, 17.921], [-1.991, -0.196, 20.512], [-4.758, -1.163, 20.512], [-5.287, -4.062, 20.512], [-7.524, -2.129, 20.512], [-8.054, -5.028, 20.512], [-10.291, -3.096, 20.512], [-6.996, 0.77, 20.512], [-6.385, -5.351, 23.298], [-5.327, 0.448, 23.298], [-5.856, -2.451, 23.298], [-8.094, -0.518, 23.298], [-8.623, -3.418, 23.298], [-3.09, -1.485, 23.298], [-11.39, -4.384, 23.298]]}, "work_of_adhesion_is_capped": "The calculated work to part is larger than the metal's own work of cohesion, so the work of adhesion is the latter. The work to part is the interface's, and a margin of under about 0.1 J/m² doesn't settle which would break first.", "run_times": ["search of a film's placings with PET-MAD (64 atoms): 43 s on 16 vCPUs (AMD EPYC).", "r²SCAN+rVV10 relaxation of a slab, 5 runs (28 to 64 atoms): 46 to 250 s each on 16 vCPUs (AMD EPYC, Intel Xeon)."]}